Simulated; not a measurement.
{"material": "amorphous SiO₂/largely crystalline HfO₂ with an oxide layer of 75% Ti and 25% Lu", "family": "dipole layers between amorphous silica and largely crystalline hafnia", "design": {"dopant": "Ti", "codopant": "Lu", "share": 25}, "added_cations_1e14_per_cm2": {"Lu": 1.81, "Ti": 5.44}, "method": "Learned potentials made this structure. NEP89 quenched the two films, and PET-MAD relaxed them, and then, with every mass set to 25 u, melted the middle of the stack at 5000 K, held it at 3200 K for 4.5 ps, cooled it to 1400 K in 9 ps and then to 100 K, and relaxed it. r²SCAN at 500 eV (PAW, Γ point, dipole correction) then relaxed it for up to 12 steps, towards 0.12 eV/Å. Atoms tagged 0 stayed where the potentials put them, and those tagged 2 moved as one body. The undoped stacks' and crystalline oxides' values were calculated beforehand in the DFT code, with the same PAW files. A threshold shift is the vacuum step of a blank, which is the same stack with a layer of HfO₂, less this stack's.", "check_against_measurements": "This method missed its check: for six elements, differences between mean shifts were 0.32 V off, where 0.25 was allowed and predicting no change gives 0.44. That supports a large change's direction, and not its size. The other quantities are unchecked. No measured shift was compared for Lu. Measured with Ti alone, in other stacks: about +0.25 V for 1 nm of its oxide (Maeng et al., Applied Physics Letters 96, 082905, 2010).", "limits": "There is no silicon channel, gate metal or fixed charge, and the layer was put at the interface by hand. The potentials have no explicit long-range electrostatics. PET-MAD's energies favour large dipoles more than r²SCAN's do, so it probably exaggerates differences between layers. The slab's free faces can set its gap. The melt's height is fixed by an assumed volume for each oxide, which the added thickness mostly repeats.", "note": "This is one small glass. Its step scatters from glass to glass by 0.6 to 1.2 V, depending on the layer, so only the mean of many is a prediction. A state's shares are as the DFT code divides it among the atoms, and another division would give other shares.", "zero_of_the_shifts": "The blank only adds HfO₂ to HfO₂, which should shift nothing, yet its vacuum step lies 0.26 ± 0.05 V from that of the stack with no layer, for an unknown cause. So the zero of these shifts is unsure by about that much, and those from the blank were mostly more negative than the measured ones. This layer's mean shift is negative from the blank and positive from the stack with no layer, so the calculation doesn't show which way it moves a threshold.", "threshold_shift_of_all_cells_V": {"mean": -0.099, "standard_error": 0.064, "cells": 126, "mean_from_the_stack_with_no_layer": 0.167}, "r2SCAN": {"vacuum_step_hafnia_less_silica_eV": -0.803, "slab_gap_eV": 2.776, "highest_filled_state_shares": {"O": 0.96, "Si": 0.0, "Hf": 0.04, "Lu": 0.0, "Ti": 0.0}, "lowest_empty_state_shares": {"O": 0.19, "Si": 0.01, "Hf": 0.0, "Lu": 0.0, "Ti": 0.79}, "threshold_shift_V": -0.492, "largest_force_left_eV_per_angstrom": 0.284, "dopants": {"Lu": {"effective_coordination_number": 5.83, "oxygen_bond_angstrom": 2.219, "share_of_its_oxygens_on_Si": 0.08, "share_of_its_oxygens_on_Hf": 0.58}, "Ti": {"effective_coordination_number": 4.17, "oxygen_bond_angstrom": 1.859, "share_of_its_oxygens_on_Si": 0.54, "share_of_its_oxygens_on_Hf": 0.38}}, "Si_O_Si_bridges": 41, "oxygens_on_one_Si": 14, "O_O_bonds": 0}, "structure_from_the_learned_potentials": {"cell_angstrom": [10.5, 10.5, 29.0], "elements": "O O Si O O O O Si O O O Si O O O Si O Si Si O O O O O O O Si O Si Si O O O Si O O Si O Si O Si O O O O Si O O Si O Si O O O O Si O O Si O O Si Si O O Si Si O Si Si O O O O Hf O O O O O O O O O Hf Hf O Hf Hf O O Hf O Hf O O O Hf O Hf Hf O O O O O O Hf Hf O O O Hf Hf O O Hf O Hf O O Hf O O O Hf O O O O Hf Hf O Hf O O O Hf O O O O Hf Hf O O O O Lu O O Ti O Ti Ti O Ti O O Ti Ti O O Lu O O O", "tags": "10001001100001100100101100100110101011111001100111110011100001001111001122121112221222121112211211212121222122111212121122221221111222112111212111111111111111111111111", "positions_angstrom": [[6.512, 9.282, 9.825], [10.329, 9.98, 5.46], [3.38, 1.358, 6.163], [6.757, 5.049, 8.356], [1.627, 0.611, 11.915], [6.169, 8.656, 5.659], [4.841, 9.188, 7.842], [5.635, 9.217, 14.477], [4.593, 6.235, 9.519], [3.032, 5.545, 5.234], [8.821, 7.913, 5.536], [7.364, 7.682, 6.203], [7.902, 3.769, 6.388], [8.002, 7.163, 10.247], [1.373, 3.269, 12.37], [0.332, 0.782, 6.278], [10.494, 8.426, 7.568], [4.06, 2.121, 9.204], [10.331, 9.633, 8.657], [9.469, 2.91, 8.384], [9.369, 4.104, 10.916], [4.723, 3.605, 8.984], [3.661, 4.664, 12.734], [4.216, 4.824, 15.238], [10.488, 4.592, 6.679], [1.016, 7.548, 5.269], [10.23, 3.484, 9.687], [3.54, 8.05, 5.897], [9.413, 3.357, 6.823], [4.448, 7.347, 10.71], [5.155, 0.067, 15.327], [0.295, 0.471, 7.881], [1.611, 8.717, 12.752], [10.304, 8.426, 5.938], [6.346, 8.214, 15.579], [1.853, 0.997, 5.842], [0.815, 9.726, 11.656], [5.802, 7.28, 11.627], [1.666, 2.096, 11.283], [6.178, 4.009, 13.677], [7.278, 3.99, 14.884], [9.912, 2.078, 5.956], [6.963, 6.157, 5.899], [4.042, 2.438, 13.856], [0.813, 4.607, 9.155], [3.625, 4.202, 6.001], [1.872, 6.428, 7.4], [0.763, 9.423, 10.033], [7.732, 8.427, 9.265], [5.012, 0.857, 9.624], [5.564, 4.907, 9.433], [2.494, 6.688, 14.099], [3.558, 1.579, 7.77], [3.666, 2.724, 5.311], [9.184, 0.382, 14.708], [5.074, 9.766, 9.334], [4.073, 8.857, 10.229], [4.324, 0.111, 5.696], [2.386, 6.914, 5.916], [5.187, 4.408, 6.368], [7.48, 7.823, 7.802], [7.081, 6.334, 11.315], [4.714, 9.126, 6.24], [2.556, 3.998, 7.224], [8.027, 5.97, 12.562], [2.986, 7.845, 13.08], [4.572, 3.984, 13.873], [4.245, 8.679, 13.726], [6.7, 4.818, 6.745], [1.29, 4.928, 7.636], [6.423, 4.922, 10.806], [8.84, 9.589, 9.2], [6.356, 5.631, 23.701], [1.106, 8.385, 21.941], [2.939, 3.036, 18.274], [1.098, 5.657, 21.749], [1.304, 9.929, 18.094], [1.002, 2.356, 17.374], [6.469, 4.418, 20.042], [4.61, 8.386, 21.929], [4.609, 0.411, 21.744], [6.357, 0.38, 23.697], [8.909, 7.942, 14.371], [2.854, 5.632, 23.695], [9.859, 9.504, 22.238], [8.105, 1.668, 23.334], [2.837, 9.518, 20.142], [8.105, 6.916, 23.331], [0.655, 0.752, 19.569], [4.788, 2.034, 18.769], [2.846, 4.288, 20.074], [4.606, 1.669, 23.328], [4.605, 3.135, 21.938], [4.327, 0.322, 19.718], [1.643, 4.816, 17.792], [9.856, 8.069, 23.766], [3.07, 6.811, 19.519], [8.036, 0.452, 19.469], [6.354, 8.072, 23.753], [4.858, 5.666, 19.612], [4.606, 6.921, 23.322], [2.047, 7.174, 16.625], [6.354, 2.822, 23.762], [7.272, 2.111, 18.675], [1.102, 3.132, 21.938], [9.853, 5.627, 23.701], [8.112, 8.381, 21.941], [9.913, 8.71, 18.076], [9.851, 4.251, 22.231], [9.853, 2.82, 23.759], [5.959, 7.208, 19.216], [7.228, 5.463, 15.603], [8.346, 3.678, 19.402], [2.853, 4.253, 22.231], [8.118, 7.8, 17.506], [2.86, 8.071, 23.752], [2.677, 8.347, 18.278], [9.86, 0.379, 23.71], [0.165, 4.172, 16.626], [10.479, 8.896, 16.209], [2.854, 2.821, 23.758], [2.859, 9.504, 22.227], [8.112, 0.406, 21.753], [4.607, 5.656, 21.746], [10.042, 4.611, 20.071], [1.104, 1.668, 23.33], [2.861, 0.38, 23.695], [6.869, 10.357, 17.617], [4.315, 9.637, 18.039], [6.274, 9.996, 20.076], [5.959, 1.579, 17.131], [6.356, 4.253, 22.232], [8.103, 3.128, 21.938], [1.103, 6.918, 23.33], [9.454, 0.246, 17.959], [9.529, 1.947, 19.913], [8.104, 5.656, 21.749], [1.278, 5.676, 19.688], [8.965, 4.004, 17.593], [4.226, 4.713, 17.891], [1.102, 0.41, 21.749], [9.772, 9.66, 20.082], [6.363, 9.504, 22.227], [6.035, 8.466, 17.697], [2.042, 0.417, 15.033], [8.78, 3.822, 14.21], [0.277, 5.735, 13.02], [4.424, 7.257, 17.108], [0.266, 0.525, 16.166], [2.493, 1.583, 19.605], [1.412, 4.242, 15.001], [3.612, 1.152, 15.048], [6.775, 9.642, 13.416], [9.331, 4.732, 12.639], [1.909, 4.756, 13.354], [0.649, 7.413, 18.925], [8.628, 9.66, 13.625], [3.865, 2.094, 16.57], [3.227, 7.059, 11.696], [8.18, 6.971, 15.788], [3.457, 5.87, 16.532], [6.86, 2.804, 15.897], [9.784, 9.702, 12.191], [0.604, 7.368, 14.913], [0.439, 2.154, 10.24], [9.834, 6.068, 16.024], [3.01, 2.308, 10.406]]}, "structure_after_r2SCAN": {"cell_angstrom": [10.5, 10.5, 29.0], "elements": "O O Si O O O O Si O O O Si O O O Si O Si Si O O O O O O O Si O Si Si O O O Si O O Si O Si O Si O O O O Si O O Si O Si O O O O Si O O Si O O Si Si O O Si Si O Si Si O O O O Hf O O O O O O O O O Hf Hf O Hf Hf O O Hf O Hf O O O Hf O Hf Hf O O O O O O Hf Hf O O O Hf Hf O O Hf O Hf O O Hf O O O Hf O O O O Hf Hf O Hf O O O Hf O O O O Hf Hf O O O O Lu O O Ti O Ti Ti O Ti O O Ti Ti O O Lu O O O", "tags": "10001001100001100100101100100110101011111001100111110011100001001111001122121112221222121112211211212121222122111212121122221221111222112111212111111111111111111111111", "positions_angstrom": [[6.508, 9.276, 9.826], [10.329, 9.98, 5.46], [3.38, 1.358, 6.163], [6.757, 5.049, 8.356], [1.63, 0.54, 11.888], [6.169, 8.656, 5.659], [4.841, 9.188, 7.842], [5.464, 9.278, 14.183], [4.614, 6.251, 9.474], [3.032, 5.545, 5.234], [8.821, 7.913, 5.536], [7.364, 7.682, 6.203], [7.902, 3.769, 6.388], [7.982, 7.157, 10.27], [1.305, 3.127, 12.523], [0.332, 0.782, 6.278], [10.494, 8.426, 7.568], [4.048, 2.121, 9.213], [10.331, 9.633, 8.657], [9.469, 2.91, 8.384], [9.325, 4.058, 10.889], [4.723, 3.605, 8.984], [3.544, 4.455, 12.318], [3.716, 4.38, 14.701], [10.488, 4.592, 6.679], [1.016, 7.548, 5.269], [10.24, 3.467, 9.683], [3.54, 8.05, 5.897], [9.413, 3.357, 6.823], [4.426, 7.326, 10.689], [4.902, 0.032, 15.13], [0.295, 0.471, 7.881], [1.427, 8.598, 12.617], [10.304, 8.426, 5.938], [6.187, 8.244, 15.206], [1.853, 0.997, 5.842], [0.733, 9.712, 11.595], [5.763, 7.23, 11.639], [1.668, 2.057, 11.331], [6.015, 3.704, 13.378], [7.002, 3.843, 14.685], [9.912, 2.078, 5.956], [6.963, 6.157, 5.899], [3.854, 2.081, 13.382], [0.815, 4.597, 9.156], [3.625, 4.202, 6.001], [1.872, 6.428, 7.4], [0.778, 9.401, 9.986], [7.727, 8.419, 9.27], [4.996, 0.85, 9.627], [5.556, 4.905, 9.419], [2.462, 6.672, 14.007], [3.558, 1.579, 7.77], [3.666, 2.724, 5.311], [8.898, 0.264, 14.555], [5.067, 9.76, 9.341], [4.07, 8.845, 10.232], [4.324, 0.111, 5.696], [2.386, 6.914, 5.916], [5.187, 4.408, 6.368], [7.48, 7.823, 7.802], [7.054, 6.297, 11.311], [4.714, 9.126, 6.24], [2.556, 3.998, 7.224], [7.98, 5.852, 12.552], [2.84, 7.831, 12.94], [4.4, 3.62, 13.413], [4.049, 8.781, 13.474], [6.7, 4.818, 6.745], [1.29, 4.928, 7.636], [6.406, 4.894, 10.788], [8.837, 9.578, 9.192], [5.802, 5.413, 23.502], [0.552, 8.167, 21.742], [2.32, 2.833, 17.844], [0.544, 5.439, 21.551], [0.721, 9.733, 17.974], [0.592, 2.201, 16.675], [5.891, 4.19, 19.82], [4.056, 8.169, 21.73], [4.054, 0.194, 21.545], [5.802, 0.163, 23.498], [8.696, 7.893, 14.053], [2.299, 5.414, 23.496], [9.304, 9.287, 22.04], [7.55, 1.45, 23.135], [2.267, 9.416, 19.959], [7.551, 6.698, 23.132], [0.145, 0.501, 19.503], [4.206, 1.732, 18.428], [2.364, 4.094, 19.844], [4.052, 1.451, 23.129], [4.051, 2.917, 21.74], [3.876, 0.049, 19.446], [0.84, 4.431, 17.752], [9.302, 7.851, 23.567], [2.503, 6.605, 19.389], [7.503, 0.234, 19.219], [5.8, 7.854, 23.554], [4.22, 5.347, 19.387], [4.052, 6.704, 23.124], [1.832, 6.973, 16.535], [5.8, 2.604, 23.564], [6.753, 1.921, 18.454], [0.548, 2.914, 21.739], [9.299, 5.41, 23.502], [7.558, 8.164, 21.742], [9.332, 8.476, 17.88], [9.297, 4.033, 22.032], [9.298, 2.602, 23.56], [5.261, 6.898, 18.82], [6.845, 5.387, 15.208], [7.808, 3.492, 19.194], [2.298, 4.035, 22.032], [7.608, 7.562, 17.23], [2.305, 7.853, 23.553], [2.016, 8.136, 18.228], [9.305, 0.161, 23.511], [-0.419, 3.986, 16.278], [10.096, 8.568, 16.08], [2.299, 2.603, 23.559], [2.305, 9.286, 22.028], [7.557, 0.188, 21.554], [4.053, 5.438, 21.547], [9.461, 4.386, 19.928], [0.55, 1.45, 23.131], [2.306, 0.162, 23.496], [6.242, 10.15, 17.461], [3.753, 9.189, 17.852], [5.739, 9.777, 19.9], [5.51, 1.421, 16.861], [5.802, 4.035, 22.034], [7.548, 2.91, 21.74], [0.549, 6.7, 23.131], [8.857, -0.03, 17.676], [9.022, 1.715, 19.662], [7.549, 5.438, 21.55], [0.719, 5.415, 19.493], [8.48, 3.882, 17.409], [3.561, 4.574, 17.524], [0.547, 0.192, 21.55], [9.19, 9.417, 19.878], [5.808, 9.286, 22.029], [5.526, 8.165, 17.348], [1.746, 0.071, 14.844], [8.616, 3.686, 14.222], [0.244, 5.616, 12.896], [4.418, 6.845, 16.268], [-0.063, 0.235, 15.996], [1.854, 1.455, 19.198], [1.222, 4.65, 15.058], [3.256, 0.937, 14.713], [6.566, 9.766, 13.118], [9.288, 4.619, 12.614], [1.95, 4.705, 13.334], [0.087, 7.173, 18.728], [8.419, 9.605, 13.375], [3.427, 1.965, 16.175], [3.159, 6.998, 11.601], [7.806, 6.913, 15.424], [3.168, 5.699, 16.008], [6.489, 2.719, 15.72], [9.688, 9.798, 12.039], [0.386, 7.082, 14.807], [0.444, 2.158, 10.281], [9.381, 5.93, 15.749], [2.982, 2.3, 10.407]]}, "run_times": ["melt and quench of 2 cells with the learned potential PET-MAD, 64 runs (167 atoms): 2,076 to 5,847 s each on 4 vCPUs (AMD EPYC, Intel Xeon).", "r²SCAN relaxation, 128 runs (167 atoms): 122 to 1,165 s each on 16 vCPUs (AMD EPYC, Intel Xeon).", "HSE06 single point, 4 runs (167 atoms): 754 to 1,381 s each on 16 vCPUs (Intel Xeon)."]}